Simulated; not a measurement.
{"formula": "CuInSeS", "space_group": "Cc", "property": "piezoelectric response", "method": {"name": "r²SCAN, from the Berry phases and stresses of strained cells, the Born charges and the vibrations at Γ, at 0 K", "program": "dft", "known_error": "In our tests of r²SCAN on three crystals like wurtzite, d₃₃ was 2 to 20% from the measured one, and a soft crystal's coefficients, or those whose electrons' and atoms' parts largely cancel, can be much further off."}, "notes": ["The coefficients are the independent ones of one domain, in Voigt's notation, with x along a and y in the plane of a and b. e is for a held strain, and d for a free crystal.", "The remaining notes are on the crystal's structure and ground state.", "r²SCAN puts Cu's and Ag's filled d levels too high, so such a compound's gap is typically 0.6 to 1.1 eV too narrow, and can close."], "caution": "Some of these results are doubtful; see the notes after them.", "values": {"largest_longitudinal_e_C_per_m2": null, "largest_longitudinal_d_pC_per_N": null, "largest_shear_d_pC_per_N": null, "size_of_hydrostatic_d_pC_per_N": null, "largest_longitudinal_g_mV_m_per_N": null, "largest_thickness_coupling_k2_percent": null, "largest_shear_thickness_coupling_k2_percent": null, "largest_clamped_film_e31f_C_per_m2": null, "largest_harvesting_figure_GPa": null, "e_C_per_m2": null, "d_pC_per_N": null}, "structure": {"cell": {"a": 8.006, "b": 8.007, "c": 6.958, "beta": 125.06}, "sites": [["Cu", "4a", 0, 0.1088, 0], ["In", "4a", 0.0193, 0.3709, 0.4992], ["Se", "4a", 0.3713, 0.1419, 0.2489], ["S", "4a", 0.401, 0.3873, 0.7497]], "relaxed_in": "r²SCAN", "starting_structure": "a calculated one from the Open Quantum Materials Database"}, "ground_state": {"method": "r²SCAN", "program": "dft", "energy_above_hull_meV_per_atom": 2, "magnetic_order": "none"}, "notes_on_the_results": {"notes": ["The numbers that follow are only as calculated, and are too unsure to count as results. In r²SCAN the least direct gap is only 0.25 eV, under our limit of 0.3 eV, below which the response to a field may not be converged.", "Piezoelectric stress coefficients, with x along a and y in the plane of a and b: e₁₁ = −0.13, e₁₂ = −0.05, e₁₃ = −0.09, e₁₅ = 0.15, e₂₄ = −0.15, e₂₆ = 0.02, e₃₁ = 0.21, e₃₂ = −0.21, e₃₃ = 0.00 and e₃₅ = 0.00 C/m².", "Elastic constants, with the atoms free and no field: C₁₁ = 106, C₁₂ = 37.2, C₁₃ = 57.5, C₂₂ = 106, C₂₃ = 57.6, C₃₃ = 87.8, C₄₄ = 36.6, C₅₅ = 36.7, C₆₆ = 15.1, C₁₅ = 0.2, C₂₅ = −1.5, C₃₅ = −1.5 and C₄₆ = −0.6 GPa.", "The longitudinal e is largest in size along (x, y, z) = (−0.85, 0.00, 0.52), at +0.29 C/m². Of that, −0.64 comes from the electrons with the atoms held, and +0.93 from the atoms' shifts.", "A plate's most nearly longitudinal thickness vibration has a coupling k² of up to 0.6%, with the plate's normal along (x, y, z) = (−0.87, 0.00, 0.48). Along it, the static permittivity with the cell held is 13.5, and the stiffness against stretching is 115 GPa. A shear thickness vibration's k² is up to 0.9%, with the normal along (x, y, z) = (−0.53, −0.53, 0.67). Its motion is along (x, y, z) = (−0.70, 0.71, 0.01), with an e of 0.20 C/m² in size and a stiffness at zero field of 34.9 GPa. The static permittivity along that normal is 13.6.", "In a film that its substrate holds in the plane, the transverse coefficient e₃₁,f, which is the charge on its faces for a stretch in the plane, is up to 0.21 C/m² in size, with the film's normal along (x, y, z) = (−0.09, 0.00, 1.00). With that normal, e₃₁,f is +0.21 C/m² for a stretch along (x, y, z) = (1.00, 0.00, 0.09), against −0.21 for one across that. Of the +0.21, −0.66 comes from the electrons with the atoms held, and +0.87 from the atoms' shifts. The harvesting figure e₃₁,f²/ε is up to 0.4 GPa, with the normal along (x, y, z) = (−0.09, 0.00, 1.00), where the film's relative permittivity is 14.0.", "In size, the largest longitudinal d is 3.5 pC/N, along (x, y, z) = (−0.85, 0.00, 0.53). The largest voltage coefficient g of a plate with electrodes on its faces, which is d over the free crystal's permittivity, both along its normal, is 29.1 mV m/N, along (x, y, z) = (−0.85, 0.00, 0.53). The largest shear coefficient of any cut is 6.1 pC/N in size, with the field along (x, y, z) = (−0.05, 0.00, 1.00), and the shear in the plane normal to the field. The hydrostatic coefficient, which is the polarisation that an equal pressure on all sides gives, is 1.2 pC/N in size."]}, "run_times": {"this_property": ["r²SCAN DFPT Γ-point phonons, permittivity and Born charges with their ground state (8 atoms, 200 k-points, 847-point k-mesh for the density and further k-points of its own for the field's response): 2.6 min on 16 vCPUs (AMD EPYC).", "r²SCAN single point with Berry-phase polarisation, 9 runs (8 atoms, 448 k-points): 34 to 74 s each on 16 vCPUs (AMD EPYC), summing to 7.7 min.", "Together these used 2.8 vCPU-hours."]}}